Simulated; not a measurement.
{"fragment": "NHN", "formula": "HN2", "face": "ε-TaN(10-11)", "about": "Part of a network of reactions for the thermal atomic layer deposition of TaN on itself. The slab was cut from the crystal at rev-vdW-DF2's lattice (a = 5.210, c = 2.913 Å), and is 9.2 Å thick, with its lowest 58% of atoms held and N outermost. In rev-vdW-DF2 it had the lowest surface energy of 12 endings with the film's own formula, of 4 low-index faces that aren't polar, each in its smallest cell. In rev-vdW-DF2's tests of this slab with Cl, CO and an adatom, a finer k-mesh than the energies' moved an energy of adsorption by up to 0.02 eV (0.7%), a wider cell (where the site was the same) by 0.006 eV (0.3%), and more held layers by 0.03 eV (1.1%), where the percentages are of those energies' mean size. Vibrations are taken on a rigid slab, so by the reduced mass the stretch of a bond to one of its N, other than H's, can be a quarter or more too low. The film is taken to be this form of the crystal, though it may grow in another, or be amorphous.", "method": "Plane-wave PAW DFT. rev-vdW-DF2 made the structures and vibrations, from starts that learned potentials proposed, and r²SCAN+rVV10, optB88-vdW and RPBE are single points on those structures. optB88-vdW is close kin to rev-vdW-DF2, so their agreement shows little, and RPBE has no dispersion, so it binds large fragments too weakly. A star marks what is adsorbed. Each fragment is alone in its cell on a clean face, where a film that grows is crowded and rough. Energies are electronic, with no zero-point energy unless they say so. The slab is Ta48N48, with its lowest 56 atoms held, in a cell of 1.12 nm² by 25 Å, with a dipole correction. Its k-mesh is 2×2 shifted for structures and 3×3 shifted for energies, which are extrapolated from a Gaussian smearing of 0.2 eV. Each energy had a search for lower electronic states. rev-vdW-DF2's also tested for a magnet, and the other methods have spin only where it found one. Free molecules and solids were relaxed in rev-vdW-DF2 too, in cells and meshes of their own, and each method has one cutoff for them and the slab. Atoms count as bonded within 1.22 times the sum of their covalent radii plus 0.1 Å, and hollows of different stacking aren't told apart. Wavenumbers are with the slab held still, so by the reduced mass the stretch of a bond to one of its atoms is too low, by up to about half where that atom is much the lighter.", "search": "The learned potential PET-MAD relaxed 40 starts, which were made by docking it at random sites. It then tried 16 changes to the lowest. Another learned potential relaxed 96 more starts. DFT relaxed 3 of the proposed structures.", "known_errors": ["Against 9 binding energies of H, O and small molecules on Ru, Rh and Ir, derived from measurements, the mean absolute error was 0.33 eV (29% of the mean size) in rev-vdW-DF2, 0.49 (43%) in r²SCAN+rVV10, 0.33 (29%) in optB88-vdW and 0.29 (25%) in RPBE. In rev-vdW-DF2, all of them were too strong. RPBE's error is mostly that of NH₃ and two alkanes, which it binds too weakly or not at all. In rev-vdW-DF2, 7 differences between them of over 0.2 eV (0.61 on average) were 25% off, and 100% had the right sign. So rev-vdW-DF2 missed our pass mark (0.2 eV and 25%, with differences under 50% off and 85% right in sign). Trends between faces are barely tested. No measured case had a halogen, a precursor or a large ligand, or was on Mo or a compound.", "A random 75 early fragments were searched again, about three times as hard and from another seed. In rev-vdW-DF2 that found a state over 0.1 eV lower (3% of a mean formation energy) in 6 of them, by at most 0.8 eV. The larger ones among them had had about 50 to 65 starts on PET-MAD, where later ones have 112."], "first_starts_that_became_something_else_on_PET-MAD": {"N2* + H*": 3}, "formation_energy_eV": {"reaction": "2 NH3(g) → NHN* + 2.5 H2(g)", "rev-vdW-DF2": -0.74, "r²SCAN+rVV10": -0.75, "optB88-vdW": -0.82, "RPBE": 0.19, "range": "1.01 eV, 162% of their mean size (0.08 eV without RPBE)", "signs": "differ, but only by RPBE's"}, "in_rev-vdW-DF2": {"bonded": "N to 3 Ta; N to 2 Ta", "bonds_to_the_slab_Å": {"N1–Ta(s)": [2.13, 2.23, 2.34], "N2–Ta(s)": [2.21, 2.21]}, "own_bonds_Å": {"N1–N2": 1.44, "N2–H3": 1.03}, "bader_charge_e": -1.44, "bader_charges_e": {"N1": -0.92, "N2": -0.91, "H3": 0.39}, "work_function_eV": {"clean": 4.28, "with_it": 4.16}, "d_band_centre_of_the_bonded_atoms_when_clean_eV": 0.9, "largest_move_of_a_slab_atom_Å": 0.15, "wavenumbers_cm-1": "289 345 387 485 594 675 897 1237 3337", "poses_and_their_eV_above_it_on_the_structures_mesh": [["N to 3 Ta; N to 2 Ta", 0.0], ["N to 2 Ta (×2)", 0.09], ["N to 2 Ta (×2)", 0.14]], "structure_Å": "N1 0.00 0.00 0.28; N2 0.77 1.18 0.61; H3 1.37 1.01 1.43; Ta(s) 1.74 0.42 -1.22; Ta(s) -1.76 0.42 -0.84; Ta(s) 0.47 -2.04 -0.50; Ta(s) 0.43 3.04 -0.52"}, "run_times": ["a search for a fragment's poses with the learned potential PET-MAD (99 atoms): 195 s on 16 vCPUs (AMD EPYC).", "relaxations with a learned potential, and not DFT (99 atoms): 18 s on one shared H100.", "rev-vdW-DF2 relaxation of a slab, 4 runs (96 to 99 atoms): 72 to 238 s each on 16 vCPUs (AMD EPYC, Intel Xeon).", "rev-vdW-DF2 single point on a slab, with a search for lower electronic states, 4 runs (96 to 99 atoms): 51 to 2,134 s each on 16 vCPUs (Intel Xeon).", "r²SCAN+rVV10 single point on a slab, with a search for lower electronic states, 2 runs (96 to 99 atoms): 216 to 514 s each on 16 vCPUs (AMD EPYC, Intel Xeon).", "optB88-vdW single point on a slab, with a search for lower electronic states, 2 runs (96 to 99 atoms): 78 to 240 s each on 16 vCPUs (AMD EPYC, Intel Xeon).", "RPBE single point on a slab, with a search for lower electronic states, 2 runs (96 to 99 atoms): 124 to 153 s each on 16 vCPUs (Intel Xeon).", "rev-vdW-DF2 force constants of an adsorbate by finite differences in the DFT code (99 atoms): 562 s on 16 vCPUs (Intel Xeon)."]}